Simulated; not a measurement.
{"formula": "Ba5AgAu", "space_group": "P2_1/m", "property": "Mössbauer parameters", "of": {"nucleus": "197Au"}, "method": {"name": "r²SCAN", "program": "dft", "known_error": "Those of linear gold(I) were 11 to 38% too small, and those of square-planar gold(III) up to 1.9 mm/s off, most of all where the measured one is near zero. These runs use the DFT code's usual PAW data, as the ground state did."}, "notes": ["The hyperfine field rests on the calculated magnetic order, leaves out its orbital and dipolar parts, which can be as large, and isn't given as a value. It has hardly been tested at this nucleus, and may be several times off.", "Spin–orbit coupling is left out, which can move the gradients at and beside Au. In our tests it moved some heavy elements' by next to nothing, and Bi's in Bi₂Se₃ by over half.", "The gradients are those of the magnetic state, whose order, uneven filling of the orbitals or slight distortion can give a site a gradient or an asymmetry that the structure's symmetry forbids.", "The line was fitted to shifts from −1.47 to +2.45 mm/s, so one outside that range may be further off.", "The remaining notes are on the crystal's structure and ground state.", "r²SCAN can give a metal moments that are too large, or that the real one lacks, and can choose the wrong order."], "caution": "The crystal's structure or ground state is in some doubt; see the notes after the results.", "values": {"sites": {"Au": {"isomer_shift_mm_per_s": null, "quadrupole_splitting_mm_per_s": -1.75, "Vzz_1e21_V_per_m2": -16.4, "asymmetry": 0.14, "Vzz_axis": "towards a neighbouring Ba", "contact_hyperfine_field_T": null}}}, "structure": {"cell": {"a": 9.465, "b": 4.77, "c": 15.046, "beta": 93.35}, "sites": [["Ba", "2e", 0.061, 0.25, 0.1743], ["Ba", "2e", 0.3558, 0.25, 0.7759], ["Ba", "2e", 0.3629, 0.25, 0.3775], ["Ba", "2e", 0.6832, 0.25, 0.9856], ["Ba", "2e", 0.8601, 0.25, 0.4245], ["Ag", "2e", 0.9177, 0.25, 0.6554], ["Au", "2e", 0.4269, 0.25, 0.1489]], "relaxed_in": "r²SCAN", "starting_structure": "a calculated one from the Alexandria database"}, "ground_state": {"method": "r²SCAN", "program": "dft", "energy_above_hull_meV_per_atom": null, "magnetic_order": "ferromagnetic", "kind_of_order_is_decided_in_this_method": false}, "notes_on_the_results": {"notes": ["The parameters are for atoms at rest. Velocities are for the γ ray of 77.3 keV. The splitting has the sign of eQVzz, for the ground level's tabulated quadrupole moment Q of +547 mb (Stone, IAEA, INDC(NDS)-0833, 2021).", "At Au the isomer shift comes out as +7.77 mm/s.", "At Au the calculation gives a contact hyperfine field of +5.3 T, counted as positive along the crystal's net spin moment.", "The isomer shift is against a source in Pt, from the density at the nucleus by a straight line that is fitted to the measured shifts of 12 sites. It misses those by nearly a fifth of their range, so the shift isn't given as a value.", "The remaining notes are on the crystal's structure and ground state.", "The magnetic order is undecided, since no order with opposed spins was tried.", "We don't give the energy above the hull, which is in doubt."]}, "run_times": {"this_property": ["r²SCAN single point with electric field gradients (14 atoms, 270 k-points, spin-polarised): 3.7 min on 16 vCPUs (Intel Xeon).", "r²SCAN single point with electric field gradients on a coarser k-mesh as a check (14 atoms, 144 k-points, spin-polarised): 5.1 min on 16 vCPUs (Intel Xeon).", "Together these used 2.3 vCPU-hours."]}}